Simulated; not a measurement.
{"formula": "Sc3In", "space_group": "P6_3/mmc", "property": "relaxed structure and ground state", "method": {"name": "RPBE", "program": "dft", "in_general": "The crystal is relaxed with density functional theory in a plane-wave PAW code, using RPBE, a GGA functional, with spin. DFT starts from a learned potential's guess (PET-MAD or PET-OMat) where that lies near the starting structure, and from the starting structure too where the guess goes far. A few collinear magnetic orders are tried wherever a moment survives, and the relaxation keeps the starting symmetry unless such an order lowers it. All this is at 0 K, for perfectly ordered crystals, without zero-point energy, spin–orbit coupling, a Hubbard U or long-range dispersion forces."}, "caution": "Some of these results are doubtful; see the notes after them.", "structure": {"cell": {"a": 6.495, "c": 5.282}, "sites": [["Sc", "6h", 0.8316, 0.6632, 0.25], ["In", "2c", "1/3", "2/3", 0.25]], "relaxed_in": "RPBE", "starting_structure": "a measured one from the Crystallography Open Database", "before_relaxation": {"space_group": "P6_3/mmc", "cell": {"a": 6.421, "c": 5.183}, "sites": [["Sc", "6h", 0.833, 0.666, 0.25], ["In", "2c", "1/3", "2/3", 0.25]]}}, "values": {"volume_Å3_per_atom": 24.12, "density_g_per_cm3": 4.3, "formation_energy_eV_per_atom": -0.284, "band_gap_eV": 0.0, "magnetic_order": "ferromagnetic", "net_spin_moment_μB_per_formula_unit": 1.56, "largest_atomic_spin_moment_μB": 0.38}, "measured": ["Measured at an unlisted temperature: a = 6.421 Å and c = 5.183 Å (Compton and Matthias, Acta Crystallographica 15, 94, 1962; COD 2310365). The relaxed volume is 4.3% larger. In the measured cell, the relaxed fractional coordinates put every atom within 0.02 Å of its measured place."], "notes_on_the_results": {"notes": ["Relaxed Sc₃In: space group P6_3/mmc, 8 atoms in the primitive cell, 24.12 Å³ per atom, 4.30 g/cm³", "Neighbours: Sc has 8 Sc (2 at 3.21, 4 at 3.25 and 2 at 3.28 Å) and 4 In (2 at 3.23 and 2 at 3.25 Å) [anticuboctahedron]. In has 12 Sc (6 at 3.23 and 6 at 3.25 Å) [anticuboctahedron].", "Formation energy: −0.284 eV per atom, from hcp Sc (space group P6_3/mmc, ferromagnetic in RPBE, unlike the real metal) and tetragonal In (space group I4/mmm).", "Magnetism: ferromagnetic, with a net moment of 1.56 μB per formula unit (μ₀M = 0.188 T). The moments within atomic spheres, whose radii are about 0.4 of each atom's shortest bond and so grow with it, are Sc 0.38 μB. DFT often gives a metal weak moments that the real one lacks, so these may not be real.", "This is the lowest state found from nine collinear starts. On the structure relaxed from parallel spins, rougher runs with fewer k-points give the states these energies in meV per Sc, by the share of Sc–Sc pairs that are opposed: parallel, 0; half at 3.25 Å and half at 4.57 Å (0.2 μB on Sc), +5.2; 1/3 at 3.25 Å and 1/3 at 4.57 Å, +6.3; none at 3.25 Å and half at 4.57 Å (0.2 μB on only 2/3 of the Sc), +11.4. With each relaxed and with the full k-points, the best other state lies 5.3 meV per Sc higher. The list leaves out the state without moments, which lies at +24.", "Band gap (RPBE): none, so it is a metal. The density of states at the Fermi level, averaged over about 0.1 eV, is 1.14 per eV per atom. Its spin polarisation is 50%, in favour of the majority spin."]}, "run_times": {"this_calculation": ["RPBE single point, 11 runs: from 5 s (8 atoms, 252 k-points, light settings) to 30 s (16 atoms, 126 k-points, spin-polarised, light settings) on 4 vCPUs (AMD EPYC), summing to 2.8 min.", "RPBE single point (16 atoms, 320 k-points, spin-polarised): 15 s on 16 vCPUs (Intel Xeon).", "RPBE relaxation (8 atoms, 252 k-points, spin-polarised, 5 steps): 17 s on 4 vCPUs (AMD EPYC).", "RPBE relaxation (16 atoms, 320 k-points, spin-polarised, 4 steps): 55 s on 16 vCPUs (Intel Xeon).", "RPBE single point (8 atoms, 252 k-points, spin-polarised, light settings): 17 s on 4 vCPUs (AMD EPYC).", "RPBE single point with band energies (8 atoms, 640 k-points, bands at 116 k-points, spin-polarised): 22 s on 16 vCPUs (AMD EPYC).", "Together these used 38 vCPU-minutes."]}}